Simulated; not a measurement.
{"formula": "C10H8Cl2MnN2", "space_group": "Pban", "property": "infrared spectrum", "method": {"name": "r²SCAN+rVV10, from the harmonic vibrations at Γ and the Born charges, with those charges from Berry phases, and with the electronic permittivity in HSE06", "program": "dft", "known_error": "In our tests of r²SCAN on 200 measured infrared and Raman lines of 41 crystals, half of the frequencies were within 1.6% and nine in ten within 7%, soft ones worst, but no intensity was compared with a measurement; none of those tests was on a magnet."}, "notes": ["In our tests HSE06's electronic permittivity was 5% below the measured one in MnO, and 7 to 25% below PBEsol+U's in four oxides.", "By symmetry, the optical modes are 15Ag + 19B1g + 18B2g + 17B3g, seen in Raman spectra alone; 18B1u + 17B2u + 16B3u, seen in infrared spectra alone; and 15Au, seen in neither.", "Only a few kinds of bond are examined in naming a mode's motion, so it may also stretch others.", "The lines are at their harmonic, transverse frequencies. Stability away from Γ wasn't calculated. Intensities are areas, averaged over directions and for a mole of the formula as it's written. A relative one has the largest as 100, and is null where symmetry forbids the line. Brackets give the direction of the field that is absorbed. Only the main shares of the kinetic energy are given.", "Harmonic stretches of bonds to H lie several per cent above the real ones.", "The remaining notes are on the crystal's structure and ground state.", "Without a U, the gap in r²SCAN+rVV10 of a compound with moments on an open d shell can be several times too narrow.", "r²SCAN+rVV10 can choose the wrong magnetic order, or give one to a crystal that really has none."], "caution": "Some of these results are doubtful; see the notes after them.", "values": {"infrared_active_lines": 51, "strongest_line_cm-1": 1638, "its_intensity_km_per_mol": 283, "total_intensity_km_per_mol": 1986, "highest_polar_longitudinal_frequency_cm-1": 3173, "lines": [{"frequency_cm-1": 34, "symmetry": "B3g", "relative_intensity": null, "raman_active": true, "kinetic_energy": "C 42%, Cl 24%, Mn 21%"}, {"frequency_cm-1": 39, "symmetry": "B1g", "relative_intensity": null, "raman_active": true, "kinetic_energy": "C 40%, Cl 24%, Mn 23%"}, {"frequency_cm-1": 51, "symmetry": "B3u (∥ a)", "relative_intensity": 0, "raman_active": false, "kinetic_energy": "C 76%, H 21%", "motion": "turns C₁₀H₈N₂ groups"}, {"frequency_cm-1": 53, "symmetry": "B1g", "relative_intensity": null, "raman_active": true, "kinetic_energy": "C 47%, Cl 27%, Mn 22%"}, {"frequency_cm-1": 70, "symmetry": "B1u (∥ c)", "relative_intensity": 0, "raman_active": false, "kinetic_energy": "C 48%, Mn 30%, Cl 19%"}, {"frequency_cm-1": 77, "symmetry": "B2u (∥ b)", "relative_intensity": 0, "raman_active": false, "kinetic_energy": "C 65%, N 18%", "motion": "turns C₁₀H₈N₂ groups"}, {"frequency_cm-1": 79, "symmetry": "B2g", "relative_intensity": null, "raman_active": true, "kinetic_energy": "Cl 35%, Mn 30%, C 28%"}, {"frequency_cm-1": 81, "symmetry": "B3g", "relative_intensity": null, "raman_active": true, "kinetic_energy": "C 75%, H 19%", "motion": "turns C₁₀H₈N₂ groups"}, {"frequency_cm-1": 82, "symmetry": "B2g", "relative_intensity": null, "raman_active": true, "kinetic_energy": "C 63%", "motion": "shifts C₁₀H₈N₂ groups"}, {"frequency_cm-1": 90, "symmetry": "Au", "relative_intensity": null, "raman_active": false, "kinetic_energy": "C 79%, H 21%", "motion": "bends C₁₀H₈N₂ groups"}, {"frequency_cm-1": 96, "symmetry": "B2g", "relative_intensity": null, "raman_active": true, "kinetic_energy": "C 62%, N 25%", "motion": "turns C₁₀H₈N₂ groups"}, {"frequency_cm-1": 114, "symmetry": "Ag", "relative_intensity": null, "raman_active": true, "kinetic_energy": "C 80%, H 20%", "motion": "bends C₁₀H₈N₂ groups"}, {"frequency_cm-1": 118, "symmetry": "B1g", "relative_intensity": null, "raman_active": true, "kinetic_energy": "Cl 52%, C 29%"}, {"frequency_cm-1": 118, "symmetry": "B1u (∥ c)", "relative_intensity": 1, "raman_active": false, "kinetic_energy": "Cl 50%, C 30%, N 16%"}, {"frequency_cm-1": 120, "symmetry": "B2u (∥ b)", "relative_intensity": 3, "raman_active": false, "kinetic_energy": "C 48%, Cl 20%, Mn 16%"}, {"frequency_cm-1": 134, "symmetry": "B3u (∥ a)", "relative_intensity": 5, "raman_active": false, "kinetic_energy": "Cl 96%"}, {"frequency_cm-1": 134, "symmetry": "B3g", "relative_intensity": null, "raman_active": true, "kinetic_energy": "Cl 96%"}, {"frequency_cm-1": 141, "symmetry": "B1u (∥ c)", "relative_intensity": 0, "raman_active": false, "kinetic_energy": "Cl 46%, C 33%, N 16%"}, {"frequency_cm-1": 147, "symmetry": "B1g", "relative_intensity": null, "raman_active": true, "kinetic_energy": "C 38%, N 31%, Mn 20%", "motion": "bends C₁₀H₈N₂ groups"}, {"frequency_cm-1": 148, "symmetry": "B1u (∥ c)", "relative_intensity": 22, "raman_active": false, "kinetic_energy": "C 40%, N 32%, Mn 21%", "motion": "bends C₁₀H₈N₂ groups"}, {"frequency_cm-1": 155, "symmetry": "B1g", "relative_intensity": null, "raman_active": true, "kinetic_energy": "Cl 38%, C 34%, N 18%"}, {"frequency_cm-1": 160, "symmetry": "B3u (∥ a)", "relative_intensity": 27, "raman_active": false, "kinetic_energy": "Cl 75%"}, {"frequency_cm-1": 163, "symmetry": "B3g", "relative_intensity": null, "raman_active": true, "kinetic_energy": "Cl 74%"}, {"frequency_cm-1": 181, "symmetry": "B1u (∥ c)", "relative_intensity": 65, "raman_active": false, "kinetic_energy": "Cl 59%, Mn 28%"}, {"frequency_cm-1": 183, "symmetry": "B1g", "relative_intensity": null, "raman_active": true, "kinetic_energy": "Cl 53%, Mn 24%"}, {"frequency_cm-1": 202, "symmetry": "B2u (∥ b)", "relative_intensity": 13, "raman_active": false, "kinetic_energy": "C 38%, Cl 28%, N 20%", "motion": "bends C₁₀H₈N₂ groups"}, {"frequency_cm-1": 208, "symmetry": "Ag", "relative_intensity": null, "raman_active": true, "kinetic_energy": "Cl 98%"}, {"frequency_cm-1": 209, "symmetry": "B2g", "relative_intensity": null, "raman_active": true, "kinetic_energy": "C 36%, Cl 29%, N 20%", "motion": "bends C₁₀H₈N₂ groups"}, {"frequency_cm-1": 214, "symmetry": "Au", "relative_intensity": null, "raman_active": false, "kinetic_energy": "Cl 99%"}, {"frequency_cm-1": 216, "symmetry": "B3u (∥ a)", "relative_intensity": 28, "raman_active": false, "kinetic_energy": "Mn 67%, C 27%"}, {"frequency_cm-1": 218, "symmetry": "B3g", "relative_intensity": null, "raman_active": true, "kinetic_energy": "Mn 69%, C 26%"}, {"frequency_cm-1": 236, "symmetry": "B2u (∥ b)", "relative_intensity": 45, "raman_active": false, "kinetic_energy": "Mn 52%, Cl 20%, C 15%"}, {"frequency_cm-1": 241, "symmetry": "B2g", "relative_intensity": null, "raman_active": true, "kinetic_energy": "Mn 50%, Cl 19%, C 17%"}, {"frequency_cm-1": 284, "symmetry": "B2g", "relative_intensity": null, "raman_active": true, "kinetic_energy": "C 63%, N 27%", "motion": "bends C₁₀H₈N₂ groups"}, {"frequency_cm-1": 285, "symmetry": "B2u (∥ b)", "relative_intensity": 2, "raman_active": false, "kinetic_energy": "C 62%, N 28%", "motion": "bends C₁₀H₈N₂ groups"}, {"frequency_cm-1": 357, "symmetry": "Au", "relative_intensity": null, "raman_active": false, "kinetic_energy": "C 65%, N 28%", "motion": "bends C₁₀H₈N₂ groups"}, {"frequency_cm-1": 359, "symmetry": "Ag", "relative_intensity": null, "raman_active": true, "kinetic_energy": "C 65%, N 28%", "motion": "bends C₁₀H₈N₂ groups"}, {"frequency_cm-1": 388, "symmetry": "B3g", "relative_intensity": null, "raman_active": true, "kinetic_energy": "C 68%, H 32%", "motion": "bends C₁₀H₈N₂ groups"}, {"frequency_cm-1": 388, "symmetry": "B3u (∥ a)", "relative_intensity": 0, "raman_active": false, "kinetic_energy": "C 68%, H 31%", "motion": "bends C₁₀H₈N₂ groups"}, {"frequency_cm-1": 394, "symmetry": "Ag", "relative_intensity": null, "raman_active": true, "kinetic_energy": "C 69%, H 31%", "motion": "bends C₁₀H₈N₂ groups"}, {"frequency_cm-1": 395, "symmetry": "B1u (∥ c)", "relative_intensity": 4, "raman_active": false, "kinetic_energy": "C 67%, N 19%", "motion": "bends C₁₀H₈N₂ groups"}, {"frequency_cm-1": 395, "symmetry": "Au", "relative_intensity": null, "raman_active": false, "kinetic_energy": "C 69%, H 31%", "motion": "bends C₁₀H₈N₂ groups"}, {"frequency_cm-1": 398, "symmetry": "B1g", "relative_intensity": null, "raman_active": true, "kinetic_energy": "C 68%, N 18%", "motion": "bends C₁₀H₈N₂ groups"}, {"frequency_cm-1": 506, "symmetry": "B1u (∥ c)", "relative_intensity": 21, "raman_active": false, "kinetic_energy": "C 66%, H 19%, N 15%", "motion": "bends C₁₀H₈N₂ groups"}, {"frequency_cm-1": 509, "symmetry": "B1g", "relative_intensity": null, "raman_active": true, "kinetic_energy": "C 67%, H 18%, N 15%", "motion": "bends C₁₀H₈N₂ groups"}, {"frequency_cm-1": 576, "symmetry": "B2u (∥ b)", "relative_intensity": 5, "raman_active": false, "kinetic_energy": "C 50%, H 30%, N 19%", "motion": "bends C₁₀H₈N₂ groups"}, {"frequency_cm-1": 584, "symmetry": "B2g", "relative_intensity": null, "raman_active": true, "kinetic_energy": "C 53%, H 28%, N 19%", "motion": "bends C₁₀H₈N₂ groups"}, {"frequency_cm-1": 640, "symmetry": "B3u (∥ a)", "relative_intensity": 38, "raman_active": false, "kinetic_energy": "C 67%, N 28%", "motion": "bends C₁₀H₈N₂ groups"}, {"frequency_cm-1": 640, "symmetry": "B3g", "relative_intensity": null, "raman_active": true, "kinetic_energy": "C 67%, N 28%", "motion": "bends C₁₀H₈N₂ groups"}, {"frequency_cm-1": 671, "symmetry": "B1g", "relative_intensity": null, "raman_active": true, "kinetic_energy": "C 90%", "motion": "bends C₁₀H₈N₂ groups"}, {"frequency_cm-1": 672, "symmetry": "B1u (∥ c)", "relative_intensity": 0, "raman_active": false, "kinetic_energy": "C 90%", "motion": "bends C₁₀H₈N₂ groups"}, {"frequency_cm-1": 684, "symmetry": "B2g", "relative_intensity": null, "raman_active": true, "kinetic_energy": "C 90%", "motion": "bends C₁₀H₈N₂ groups"}, {"frequency_cm-1": 690, "symmetry": "B2u (∥ b)", "relative_intensity": 0, "raman_active": false, "kinetic_energy": "C 90%", "motion": "bends C₁₀H₈N₂ groups"}, {"frequency_cm-1": 753, "symmetry": "B1g", "relative_intensity": null, "raman_active": true, "kinetic_energy": "C 65%, N 19%, H 16%", "motion": "bends C₁₀H₈N₂ groups"}, {"frequency_cm-1": 754, "symmetry": "B1u (∥ c)", "relative_intensity": 6, "raman_active": false, "kinetic_energy": "C 66%, N 18%, H 16%", "motion": "bends C₁₀H₈N₂ groups"}, {"frequency_cm-1": 771, "symmetry": "B2g", "relative_intensity": null, "raman_active": true, "kinetic_energy": "C 58%, H 26%, N 17%", "motion": "bends C₁₀H₈N₂ groups"}, {"frequency_cm-1": 771, "symmetry": "B2u (∥ b)", "relative_intensity": 0, "raman_active": false, "kinetic_energy": "C 58%, H 25%, N 17%", "motion": "bends C₁₀H₈N₂ groups"}, {"frequency_cm-1": 789, "symmetry": "Ag", "relative_intensity": null, "raman_active": true, "kinetic_energy": "C 74%, N 17%"}, {"frequency_cm-1": 789, "symmetry": "Au", "relative_intensity": null, "raman_active": false, "kinetic_energy": "C 74%, N 17%"}, {"frequency_cm-1": 823, "symmetry": "B1u (∥ c)", "relative_intensity": 52, "raman_active": false, "kinetic_energy": "H 76%, C 20%", "motion": "bends C₁₀H₈N₂ groups"}, {"frequency_cm-1": 834, "symmetry": "B1g", "relative_intensity": null, "raman_active": true, "kinetic_energy": "H 78%, C 19%", "motion": "bends C₁₀H₈N₂ groups"}, {"frequency_cm-1": 875, "symmetry": "B2u (∥ b)", "relative_intensity": 7, "raman_active": false, "kinetic_energy": "H 56%, C 44%", "motion": "bends C₁₀H₈N₂ groups"}, {"frequency_cm-1": 884, "symmetry": "B2g", "relative_intensity": null, "raman_active": true, "kinetic_energy": "H 59%, C 41%", "motion": "bends C₁₀H₈N₂ groups"}, {"frequency_cm-1": 887, "symmetry": "B3u (∥ a)", "relative_intensity": 0, "raman_active": false, "kinetic_energy": "H 79%, C 21%", "motion": "bends C₁₀H₈N₂ groups"}, {"frequency_cm-1": 892, "symmetry": "Au", "relative_intensity": null, "raman_active": false, "kinetic_energy": "H 79%, C 21%", "motion": "bends C₁₀H₈N₂ groups"}, {"frequency_cm-1": 897, "symmetry": "B3g", "relative_intensity": null, "raman_active": true, "kinetic_energy": "H 80%, C 20%", "motion": "bends C₁₀H₈N₂ groups"}, {"frequency_cm-1": 902, "symmetry": "Ag", "relative_intensity": null, "raman_active": true, "kinetic_energy": "H 80%, C 20%", "motion": "bends C₁₀H₈N₂ groups"}, {"frequency_cm-1": 992, "symmetry": "B1g", "relative_intensity": null, "raman_active": true, "kinetic_energy": "H 76%, C 24%", "motion": "bends C₁₀H₈N₂ groups"}, {"frequency_cm-1": 994, "symmetry": "B1u (∥ c)", "relative_intensity": 0, "raman_active": false, "kinetic_energy": "H 77%, C 23%", "motion": "bends C₁₀H₈N₂ groups"}, {"frequency_cm-1": 997, "symmetry": "B2g", "relative_intensity": null, "raman_active": true, "kinetic_energy": "H 74%, C 26%", "motion": "bends C₁₀H₈N₂ groups"}, {"frequency_cm-1": 1002, "symmetry": "B2u (∥ b)", "relative_intensity": 0, "raman_active": false, "kinetic_energy": "H 75%, C 25%", "motion": "bends C₁₀H₈N₂ groups"}, {"frequency_cm-1": 1006, "symmetry": "B3g", "relative_intensity": null, "raman_active": true, "kinetic_energy": "H 68%, C 32%", "motion": "bends C₁₀H₈N₂ groups"}, {"frequency_cm-1": 1007, "symmetry": "Ag", "relative_intensity": null, "raman_active": true, "kinetic_energy": "H 66%, C 33%", "motion": "bends C₁₀H₈N₂ groups"}, {"frequency_cm-1": 1007, "symmetry": "B3u (∥ a)", "relative_intensity": 0, "raman_active": false, "kinetic_energy": "H 67%, C 33%", "motion": "bends C₁₀H₈N₂ groups"}, {"frequency_cm-1": 1010, "symmetry": "Au", "relative_intensity": null, "raman_active": false, "kinetic_energy": "H 65%, C 33%", "motion": "bends C₁₀H₈N₂ groups"}, {"frequency_cm-1": 1025, "symmetry": "B3u (∥ a)", "relative_intensity": 22, "raman_active": false, "kinetic_energy": "C 59%, N 35%"}, {"frequency_cm-1": 1025, "symmetry": "B3g", "relative_intensity": null, "raman_active": true, "kinetic_energy": "C 59%, N 36%"}, {"frequency_cm-1": 1031, "symmetry": "Ag", "relative_intensity": null, "raman_active": true, "kinetic_energy": "C 55%, N 37%"}, {"frequency_cm-1": 1038, "symmetry": "Au", "relative_intensity": null, "raman_active": false, "kinetic_energy": "C 54%, N 38%"}, {"frequency_cm-1": 1063, "symmetry": "B3g", "relative_intensity": null, "raman_active": true, "kinetic_energy": "C 89%", "motion": "bends C₁₀H₈N₂ groups"}, {"frequency_cm-1": 1066, "symmetry": "B3u (∥ a)", "relative_intensity": 5, "raman_active": false, "kinetic_energy": "C 87%", "motion": "bends C₁₀H₈N₂ groups"}, {"frequency_cm-1": 1098, "symmetry": "B3g", "relative_intensity": null, "raman_active": true, "kinetic_energy": "H 55%, C 36%", "motion": "bends C₁₀H₈N₂ groups"}, {"frequency_cm-1": 1098, "symmetry": "B3u (∥ a)", "relative_intensity": 16, "raman_active": false, "kinetic_energy": "H 54%, C 38%", "motion": "bends C₁₀H₈N₂ groups"}, {"frequency_cm-1": 1102, "symmetry": "Au", "relative_intensity": null, "raman_active": false, "kinetic_energy": "C 54%, H 40%"}, {"frequency_cm-1": 1102, "symmetry": "Ag", "relative_intensity": null, "raman_active": true, "kinetic_energy": "C 53%, H 41%"}, {"frequency_cm-1": 1129, "symmetry": "B1g", "relative_intensity": null, "raman_active": true, "kinetic_energy": "H 66%, C 27%", "motion": "bends C₁₀H₈N₂ groups"}, {"frequency_cm-1": 1132, "symmetry": "B1u (∥ c)", "relative_intensity": 2, "raman_active": false, "kinetic_energy": "H 66%, C 27%", "motion": "bends C₁₀H₈N₂ groups"}, {"frequency_cm-1": 1137, "symmetry": "B2u (∥ b)", "relative_intensity": 0, "raman_active": false, "kinetic_energy": "H 55%, C 37%"}, {"frequency_cm-1": 1138, "symmetry": "B2g", "relative_intensity": null, "raman_active": true, "kinetic_energy": "H 55%, C 36%"}, {"frequency_cm-1": 1241, "symmetry": "B3u (∥ a)", "relative_intensity": 29, "raman_active": false, "kinetic_energy": "H 80%, C 19%", "motion": "bends C₁₀H₈N₂ groups"}, {"frequency_cm-1": 1255, "symmetry": "B3g", "relative_intensity": null, "raman_active": true, "kinetic_energy": "H 78%, C 22%", "motion": "bends C₁₀H₈N₂ groups"}, {"frequency_cm-1": 1256, "symmetry": "Au", "relative_intensity": null, "raman_active": false, "kinetic_energy": "H 81%, C 19%", "motion": "bends C₁₀H₈N₂ groups"}, {"frequency_cm-1": 1262, "symmetry": "Ag", "relative_intensity": null, "raman_active": true, "kinetic_energy": "H 79%, C 21%", "motion": "bends C₁₀H₈N₂ groups"}, {"frequency_cm-1": 1294, "symmetry": "B2g", "relative_intensity": null, "raman_active": true, "kinetic_energy": "C 65%, N 18%, H 17%"}, {"frequency_cm-1": 1294, "symmetry": "B2u (∥ b)", "relative_intensity": 0, "raman_active": false, "kinetic_energy": "C 65%, H 18%, N 17%"}, {"frequency_cm-1": 1310, "symmetry": "B1g", "relative_intensity": null, "raman_active": true, "kinetic_energy": "C 67%, N 32%", "motion": "stretches C–N antisymmetrically"}, {"frequency_cm-1": 1310, "symmetry": "B1u (∥ c)", "relative_intensity": 0, "raman_active": false, "kinetic_energy": "C 68%, N 31%", "motion": "stretches C–N antisymmetrically"}, {"frequency_cm-1": 1320, "symmetry": "Au", "relative_intensity": null, "raman_active": false, "kinetic_energy": "C 75%, H 25%", "motion": "stretches C–C"}, {"frequency_cm-1": 1320, "symmetry": "Ag", "relative_intensity": null, "raman_active": true, "kinetic_energy": "C 75%, H 25%", "motion": "stretches C–C"}, {"frequency_cm-1": 1357, "symmetry": "B2u (∥ b)", "relative_intensity": 0, "raman_active": false, "kinetic_energy": "H 63%, C 20%, N 18%", "motion": "bends C₁₀H₈N₂ groups"}, {"frequency_cm-1": 1360, "symmetry": "B2g", "relative_intensity": null, "raman_active": true, "kinetic_energy": "H 63%, C 21%, N 16%", "motion": "bends C₁₀H₈N₂ groups"}, {"frequency_cm-1": 1365, "symmetry": "B1u (∥ c)", "relative_intensity": 2, "raman_active": false, "kinetic_energy": "H 77%, C 20%", "motion": "bends C₁₀H₈N₂ groups"}, {"frequency_cm-1": 1370, "symmetry": "B1g", "relative_intensity": null, "raman_active": true, "kinetic_energy": "H 76%, C 22%", "motion": "bends C₁₀H₈N₂ groups"}, {"frequency_cm-1": 1442, "symmetry": "B2u (∥ b)", "relative_intensity": 54, "raman_active": false, "kinetic_energy": "C 51%, H 45%"}, {"frequency_cm-1": 1447, "symmetry": "B2g", "relative_intensity": null, "raman_active": true, "kinetic_energy": "C 50%, H 47%"}, {"frequency_cm-1": 1452, "symmetry": "B1u (∥ c)", "relative_intensity": 3, "raman_active": false, "kinetic_energy": "C 51%, H 38%", "motion": "stretches C–C"}, {"frequency_cm-1": 1458, "symmetry": "B1g", "relative_intensity": null, "raman_active": true, "kinetic_energy": "C 51%, H 39%", "motion": "stretches C–C"}, {"frequency_cm-1": 1518, "symmetry": "B3u (∥ a)", "relative_intensity": 11, "raman_active": false, "kinetic_energy": "C 48%, H 47%"}, {"frequency_cm-1": 1521, "symmetry": "B3g", "relative_intensity": null, "raman_active": true, "kinetic_energy": "H 48%, C 47%"}, {"frequency_cm-1": 1542, "symmetry": "Au", "relative_intensity": null, "raman_active": false, "kinetic_energy": "C 56%, H 38%"}, {"frequency_cm-1": 1544, "symmetry": "Ag", "relative_intensity": null, "raman_active": true, "kinetic_energy": "C 55%, H 39%"}, {"frequency_cm-1": 1562, "symmetry": "B2u (∥ b)", "relative_intensity": 17, "raman_active": false, "kinetic_energy": "C 74%, N 16%"}, {"frequency_cm-1": 1563, "symmetry": "B2g", "relative_intensity": null, "raman_active": true, "kinetic_energy": "C 74%, N 16%"}, {"frequency_cm-1": 1593, "symmetry": "B1u (∥ c)", "relative_intensity": 2, "raman_active": false, "kinetic_energy": "C 83%", "motion": "stretches C–C"}, {"frequency_cm-1": 1594, "symmetry": "B1g", "relative_intensity": null, "raman_active": true, "kinetic_energy": "C 83%", "motion": "stretches C–C"}, {"frequency_cm-1": 1638, "symmetry": "B3u (∥ a)", "relative_intensity": 100, "raman_active": false, "kinetic_energy": "C 84%", "motion": "stretches C–C antisymmetrically"}, {"frequency_cm-1": 1642, "symmetry": "Ag", "relative_intensity": null, "raman_active": true, "kinetic_energy": "C 84%", "motion": "stretches C–C antisymmetrically"}, {"frequency_cm-1": 1642, "symmetry": "B3g", "relative_intensity": null, "raman_active": true, "kinetic_energy": "C 84%", "motion": "stretches C–C antisymmetrically"}, {"frequency_cm-1": 1642, "symmetry": "Au", "relative_intensity": null, "raman_active": false, "kinetic_energy": "C 84%", "motion": "stretches C–C antisymmetrically"}, {"frequency_cm-1": 3156, "symmetry": "B3u (∥ a)", "relative_intensity": 9, "raman_active": false, "kinetic_energy": "H 92%", "motion": "stretches C–H"}, {"frequency_cm-1": 3158, "symmetry": "B1u (∥ c)", "relative_intensity": 7, "raman_active": false, "kinetic_energy": "H 92%", "motion": "stretches C–H"}, {"frequency_cm-1": 3158, "symmetry": "B3g", "relative_intensity": null, "raman_active": true, "kinetic_energy": "H 92%", "motion": "stretches C–H"}, {"frequency_cm-1": 3159, "symmetry": "B1g", "relative_intensity": null, "raman_active": true, "kinetic_energy": "H 92%", "motion": "stretches C–H"}, {"frequency_cm-1": 3162, "symmetry": "B2u (∥ b)", "relative_intensity": 49, "raman_active": false, "kinetic_energy": "H 92%", "motion": "stretches C–H"}, {"frequency_cm-1": 3163, "symmetry": "Au", "relative_intensity": null, "raman_active": false, "kinetic_energy": "H 92%", "motion": "stretches C–H"}, {"frequency_cm-1": 3163, "symmetry": "Ag", "relative_intensity": null, "raman_active": true, "kinetic_energy": "H 92%", "motion": "stretches C–H"}, {"frequency_cm-1": 3164, "symmetry": "B2g", "relative_intensity": null, "raman_active": true, "kinetic_energy": "H 92%", "motion": "stretches C–H"}, {"frequency_cm-1": 3170, "symmetry": "B1u (∥ c)", "relative_intensity": 5, "raman_active": false, "kinetic_energy": "H 92%", "motion": "stretches C–H"}, {"frequency_cm-1": 3171, "symmetry": "B1g", "relative_intensity": null, "raman_active": true, "kinetic_energy": "H 92%", "motion": "stretches C–H"}, {"frequency_cm-1": 3172, "symmetry": "B2g", "relative_intensity": null, "raman_active": true, "kinetic_energy": "H 91%", "motion": "stretches C–H"}, {"frequency_cm-1": 3172, "symmetry": "B2u (∥ b)", "relative_intensity": 22, "raman_active": false, "kinetic_energy": "H 91%", "motion": "stretches C–H"}, {"frequency_cm-1": 3173, "symmetry": "B3u (∥ a)", "relative_intensity": 0, "raman_active": false, "kinetic_energy": "H 91%", "motion": "stretches C–H"}, {"frequency_cm-1": 3174, "symmetry": "B3g", "relative_intensity": null, "raman_active": true, "kinetic_energy": "H 91%", "motion": "stretches C–H"}, {"frequency_cm-1": 3175, "symmetry": "Au", "relative_intensity": null, "raman_active": false, "kinetic_energy": "H 91%", "motion": "stretches C–H"}, {"frequency_cm-1": 3175, "symmetry": "Ag", "relative_intensity": null, "raman_active": true, "kinetic_energy": "H 91%", "motion": "stretches C–H"}]}, "structure": {"origin_choice": 2, "cell": {"a": 11.564, "b": 11.894, "c": 3.632}, "sites": [["N", "4g", 0.0557, 0.25, 0], ["H", "8m", 0.0468, 0.0844, 0.1616], ["H", "8m", 0.1671, 0.576, 0.1669], ["Mn", "2a", 0.25, 0.25, 0], ["C", "4g", 0.6864, 0.25, 0], ["C", "8m", 0.0043, 0.6573, 0.0869], ["C", "8m", 0.1238, 0.6533, 0.0887], ["Cl", "4j", 0.25, 0.1013, 0.5]], "relaxed_in": "r²SCAN+rVV10", "starting_structure": "a measured one from the Crystallography Open Database"}, "ground_state": {"method": "r²SCAN+rVV10", "program": "dft", "energy_above_hull_meV_per_atom": 186, "magnetic_order": "antiferromagnetic"}, "notes_on_the_results": {"notes": ["The Born charges, as means over directions and each element's atoms, are −0.75 for N, 0.15 for H, 2.44 for Mn, 0.04 for C and −1.26 for Cl. A line's dipole needn't follow from the mean Born charges, since their principal values run from −1.31 to −0.43 for N and from −0.70 to 0.58 for C.", "The lowest vibration at Γ, at 34 cm⁻¹, is too near zero to tell whether the crystal would distort."]}, "run_times": {"this_property": ["r²SCAN+rVV10 finite-difference Γ-point phonons with their ground state (92 atoms, 24 k-points, spin-polarised): 50 min on 16 vCPUs (Intel Xeon).", "r²SCAN+rVV10 single point with Berry-phase polarisation, 36 runs (92 atoms, 80 k-points, spin-polarised): 81 s to 6.5 min each on 16 vCPUs, summing to 2.1 h.", "HSE06 single point (92 atoms, 12 k-points, spin-polarised): 4.5 min on 16 vCPUs (Intel Xeon).", "HSE06 DFPT permittivity and Born charges with their ground state (92 atoms, 12 k-points, further k-points of its own for the field's response, spin-polarised): 29 min on 32 vCPUs (Intel Xeon).", "Together these used 63 vCPU-hours."]}}